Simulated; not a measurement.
{"formula": "SrTi2Pt2", "space_group": "I4/mmm", "property": "Bader charges", "method": {"name": "r²SCAN, with Bader's analysis of the density", "program": "our DFT code", "known_error": "In our tests on over 100 crystals, our DFT code's and VASP's mean charges of an element differed by 0.01 e in the median, and by about 0.3 e at most, in perchlorates, where our DFT code's match a calculation with all the electrons."}, "notes": ["A Bader charge is not an oxidation state: in a salt it's usually smaller, and in an alloy it also counts how the atoms share the space.", "Our own script averages the atoms' charges, and gives any maximum of the density on a bond between two like atoms of a non-metal or metalloid to those atoms.", "Electrons between the atoms, as in an electride, count as an atom's unless the density has a maximum there.", "The values leave out spin–orbit coupling."], "structure": {"cell": {"a": 4.428, "c": 10.671}, "sites": [["Sr", "2a", 0, 0, 0], ["Ti", "4d", 0, 0.5, 0.25], ["Pt", "4e", 0, 0, 0.3719]], "relaxed_in": "r²SCAN", "starting_structure": "a calculated one from the Alexandria database"}, "values": {"mean_charges_e": {"Sr": 1.35, "Ti": 1.37, "Pt": -2.05}, "mean_basin_volumes_Å3": {"Sr": 18.5, "Ti": 11.6, "Pt": 31.4}}, "ground_state": {"method": "r²SCAN", "program": "our DFT code", "energy_above_hull_meV_per_atom": 25, "magnetic_order": "none"}, "run_times": {"this_property": ["Our DFT code, r²SCAN single point with Bader charges (5 atoms, 864 k-points): 15 s on 4 vCPUs (AMD EPYC)."]}}